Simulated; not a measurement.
{"formula": "Pu2Cl5", "space_group": "C2/c", "property": "relaxed structure and formation energy", "method": {"name": "r²SCAN+rVV10", "program": "dft", "known_error": "On compounds of Pa to Cm in our tests, with or without rVV10, it missed over 50 measured formation enthalpies by 0.07 to 0.08 eV per atom and 147 volumes by 2.2% on average."}, "notes": ["A learned potential took the relaxation's first steps, and DFT finished it. No distortion of lower symmetry was looked for, except any that an order of spins or orbitals brings, so the crystal may be unstable against one.", "The values with spin–orbit coupling rest on a further run, with no atom moved and the spins started along c. All the others leave it out. With Pa to Cm we haven't tested the coupling's effect on the formation energy against measurement, and it can differ much between functionals and between programs.", "The hull is built from a list of measured and predicted phases of these elements, in the same method. Most of those were relaxed by a learned potential and then loosely by DFT, which in a few left the potential's cell as it was.", "In our tests the cohesive energies of Th to Cm missed by up to 1 eV per atom.", "The density takes Pu's mass number as 244.", "A label such as Cl1 counts that element's sites, in the structure's order.", "Our list of phases has no other structure of this formula, so none was compared.", "A partly filled 5f shell has several states in r²SCAN, and a calculation can end in one that is up to 0.1 eV per atom above the lowest, with another gap and another ranking of the magnetic orders. In our tests, r²SCAN put plutonium's dihalides, Pu₂Cl₅ and Pu₂Br₅ 50 to 150 meV per atom below mixtures of the metal and the trihalide. That is doubtful, since a study of the phase diagram of Pu and PuCl₃ found no lower chloride (Los Alamos report LADC-5728).", "The moments on plutonium are the spins alone, without the orbital moment, which opposes the spin and is usually as large or larger. The real moments on plutonium, and their order, may be quite different, or they may vanish. With five 5f electrons plutonium's real moment is about 1 μB at most, and with six it is zero, so a larger spin here doesn't mean a larger real moment.", "Plutonium has no stable isotope, so this crystal is radioactive.", "r²SCAN+rVV10 can choose the wrong magnetic order, or give one to a crystal that really has none."], "values": {"formation_energy_eV_per_atom": -2.505, "energy_above_hull_meV_per_atom": 0, "cohesive_energy_eV_per_atom": 4.5, "band_gap_eV": 0.17, "gap_is_direct": false, "least_direct_gap_eV": 0.18, "density_g_per_cm3": 6.26, "volume_Å3_per_atom": 25.21, "magnetic_order": "ferromagnetic", "kind_of_order_is_decided_in_this_method": true, "net_moment_μB_per_formula_unit": 11.0, "formation_energy_with_spin_orbit_eV_per_atom": -2.44, "band_gap_with_spin_orbit_eV": 0.16, "dimensions_of_bonding": 3, "is_polar": false, "nearest_neighbours_Å": {"Pu–Cl": 2.81}, "neighbours": {"Pu": "8 Cl at 2.81 to 3.16 Å", "Cl1": "4 Pu (2 at 2.95 and 2 at 2.97 Å)", "Cl2": "3 Pu (1 at 2.81, 1 at 2.82 and 1 at 3.16 Å)", "Cl3": "3 Pu (2 at 2.84 and 1 at 2.91 Å)"}, "lowest_mixture_of_other_formulas": [{"formula": "Pu3Cl7", "space_group": "P6_3mc", "share_of_atoms": 0.714, "formation_energy_eV_per_atom": -2.43, "structure_is_from": "Alexandria"}, {"formula": "PuCl3", "space_group": "P6_3/m", "share_of_atoms": 0.286, "formation_energy_eV_per_atom": -2.514, "structure_is_from": "the Materials Project"}], "energy_above_that_mixture_meV_per_atom": -51}, "structure": {"cell": {"a": 15.157, "b": 6.415, "c": 7.323, "beta": 97.52}, "sites": [["Pu", "8f", 0.1143, 0.2255, 0.0805], ["Cl", "4e", 0, 0.9252, 0.25], ["Cl", "8f", 0.0851, 0.3742, 0.4304], ["Cl", "8f", 0.2186, 0.0793, 0.8117]], "relaxed_in": "r²SCAN+rVV10", "before_relaxation": {"source": "a calculated one from the Open Quantum Materials Database", "space_group": "C2/c", "cell": {"a": 15.202, "b": 6.464, "c": 7.343, "beta": 97.85}, "sites": [["Pu", "8f", 0.1133, 0.2249, 0.0849], ["Cl", "4e", 0, 0.9276, 0.25], ["Cl", "8f", 0.0853, 0.3806, 0.4281], ["Cl", "8f", 0.2184, 0.0785, 0.8197]]}}, "notes_on_the_results": {"notes": ["Through its 8 Cl, Pu shares a face with 1 Pu, edges with 5 Pu, and corners with 5 Pu.", "The formation energy is relative to distorted δ-Pu (not its usual form, antiferromagnetic in r²SCAN+rVV10, unlike the real metal) and Cl₂ molecules.", "The relaxed crystal is itself among the listed phases, one from OQMD.", "The band gap is indirect, from a point near k = (1, 0.4, 0) to Γ. Both edges of the gap belong to the majority spin. The least direct gap within one spin lies at the zone-boundary point k = (1, 0, 0). r²SCAN puts the filled 5f levels of plutonium too high and the empty ones too low, so the real gap may be much wider than r²SCAN's, as it was by 1.5 to 2 eV in our tests of three dioxides. Here k is in the reciprocal axes of the conventional cell.", "Spin–orbit coupling changes the gap by at most a third, and on average narrows the direct gaps by under a third of the least one, so the bands are taken not to be inverted by it."]}, "run_times": {"relaxation_and_ground_state": ["The learned potential PET-OMat, first guess at the structure, which DFT may not use (14 atoms): 10 s on 4 vCPUs (AMD EPYC).", "r²SCAN+rVV10 single point (14 atoms, 30 k-points, spin-polarised): 4.6 min on 4 vCPUs (Intel Xeon).", "r²SCAN+rVV10 single point, 17 runs (spin-polarised): from 21 s (14 atoms, 36 k-points, light settings) to 7.3 min (28 atoms, 24 k-points, light settings) on 16 vCPUs, summing to 38 min.", "r²SCAN+rVV10 relaxation (14 atoms, 50 k-points, spin-polarised, 6 steps): 3.5 min on 16 vCPUs (AMD EPYC).", "r²SCAN+rVV10 single point with band energies, 3 runs (14 atoms, spin-polarised): from 74 s (36 k-points, bands at 18 k-points) to 2.6 min (120 k-points, bands at 132 k-points) on 16 vCPUs (AMD EPYC), summing to 5.9 min.", "r²SCAN+rVV10+SOC single point with band energies, 2 runs (14 atoms, 36 k-points): 4.9 min (bands at 18 k-points) and 13 min (with a search for the band edges over many further k-points) on 16 vCPUs (AMD EPYC).", "Together these used 18 vCPU-hours."]}}